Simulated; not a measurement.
{"formula": "MnGa2TeO8", "space_group": "Cmmm", "property": "band gap", "method": {"name": "HSE06, without phonons or spin–orbit coupling, but for the values that name the coupling", "program": "dft", "known_error": "In our tests on 44 magnetic insulators of 3d metals, HSE06 missed the measured gap, mostly an edge of absorption, by 0.7 eV on average, and was usually too wide."}, "notes": ["Whether the gap is direct is judged in the zone of the magnetic cell, which is twice as large as the crystal's primitive cell and folds its bands.", "Excitations within a partly filled d shell can absorb light far below this gap.", "That is with the moments along c, and is only an estimate, since a magnet's band edges may be other states in the two methods.", "The remaining notes are on the crystal's structure and ground state.", "r²SCAN+U can choose the wrong magnetic order, or give one to a crystal that really has none."], "structure": {"cell": {"a": 6.274, "b": 6.585, "c": 5.929}, "sites": [["Mn", "2a", 0, 0, 0], ["Ga", "4l", 0, 0.5, 0.2403], ["Te", "2d", 0, 0, 0.5], ["O", "4g", 0.2985, 0, 0], ["O", "4h", 0.3054, 0, 0.5], ["O", "8n", 0, 0.1883, 0.2505]], "relaxed_in": "r²SCAN+U (U = 1.7 eV on Mn)", "starting_structure": "a calculated one from the Alexandria database"}, "values": {"band_gap_eV": 2.97, "gap_type": "indirect", "least_direct_gap_eV": 3.03, "band_gap_with_spin_orbit_eV": 2.97, "sizes_of_the_largest_moments_within_atomic_spheres_μB": {"Mn": 2.63}}, "ground_state": {"method": "r²SCAN+U", "program": "dft", "energy_above_hull_meV_per_atom": 32, "band_gap_eV": 1.71, "band_gap_with_spin_orbit_eV": 1.7, "magnetic_order": "antiferromagnetic"}, "notes_on_the_results": {"notes": ["Spin–orbit coupling doesn't change the gap in r²SCAN+U on this structure, and so is taken not to change HSE06's."]}, "run_times": {"this_property": ["HSE06 single point with band energies (24 atoms, 36 k-points, bands at 7 k-points, spin-polarised): 72 s on 16 vCPUs (AMD EPYC)."]}}